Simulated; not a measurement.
{"formula": "CrPd", "space_group": "Pnma", "property": "relaxed structure and formation energy", "method": {"name": "r²SCAN", "program": "dft", "known_error": "On magnetic metals in our tests, it missed measured formation enthalpies by 0.08 eV per atom and volumes by 2% on average. Its competing phases and elements may have used any of our builds. Put on one zero, their energies agreed within 0.13 meV per atom in nine of ten, but about one magnetic run in fifty ended in another state."}, "notes": ["A learned potential took the relaxation's first steps, and DFT finished it. No distortion of lower symmetry was looked for, except any that an order of spins or orbitals brings, so the crystal may be unstable against one.", "The hull is built from a list of measured and predicted phases of these elements, in the same method. Most of those were relaxed by a learned potential and then loosely by DFT, which in a few left the potential's cell as it was.", "In our tests the cohesive energies of 22 transition metals missed by 0.4 eV per atom on average, and a compound carries its elements' errors in proportion.", "The states at the Fermi level are averaged over about 0.1 eV.", "A label such as Cr1 counts that element's sites, in the structure's order.", "r²SCAN puts the magnetic metals Cr, Fe and Co too low in energy beside many of their compounds, so one that has been made can seem unstable, most of all where that element is among its competing phases. In our tests, the formation energies of CoSb, Co₂P, Zr₂Co, HfCo₂, FeGe, FeSi and Cr₃Si lay about 0.1 to 0.2 eV per atom above measured ones, but those of Pt's alloys with Cr or Fe (CrPt₃, FePt, FePt₃ and Fe₃Pt) lay about as far below.", "A non-collinear magnetic order, of which none was calculated, may be lower.", "r²SCAN can give a metal moments that are too large, or that the real one lacks, and can choose the wrong order.", "r²SCAN's large moments on Cr made several metals' volumes over 5% too large in our tests."], "caution": "Some of these results are doubtful; see the notes after them.", "values": {"formation_energy_eV_per_atom": -0.101, "energy_above_hull_meV_per_atom": 48, "cohesive_energy_eV_per_atom": 3.89, "band_gap_eV": 0.0, "states_at_fermi_level_per_eV_per_atom": 0.97, "unenhanced_sommerfeld_coefficient_mJ_per_K2_per_mol_of_atoms": 2.28, "density_g_per_cm3": 8.89, "volume_Å3_per_atom": 14.79, "magnetic_order": "antiferromagnetic", "kind_of_order_is_decided_in_this_method": true, "net_moment_μB_per_formula_unit": 0.0, "dimensions_of_bonding": 3, "is_polar": false, "nearest_neighbours_Å": {"Cr–Pd": 2.7}, "neighbours": {"Cr1": "8 Pd at 2.70 to 2.82 Å and 4 Cr (1 at 2.72, 2 at 2.82 and 1 at 2.85 Å) [anticuboctahedron]", "Cr2": "8 Pd at 2.70 to 2.83 Å and 4 Cr (1 at 2.72, 2 at 2.82 and 1 at 2.85 Å) [anticuboctahedron]", "Pd1": "8 Cr at 2.70 to 2.83 Å and 4 Pd (1 at 2.76, 2 at 2.82 and 1 at 2.83 Å) [anticuboctahedron]", "Pd2": "8 Cr at 2.70 to 2.82 Å and 4 Pd (1 at 2.76, 2 at 2.82 and 1 at 2.83 Å) [anticuboctahedron]"}, "lowest_mixture_of_other_formulas": [{"formula": "CrPd2", "space_group": "Pnma", "share_of_atoms": 0.75, "formation_energy_eV_per_atom": -0.156, "structure_is_by_analogy": true}, {"formula": "Cr", "share_of_atoms": 0.25}], "energy_above_that_mixture_meV_per_atom": 16}, "structure": {"cell": {"a": 9.689, "b": 4.484, "c": 5.447}, "sites": [["Cr", "4c", 0.0782, 0.25, 0.2321], ["Cr", "4c", 0.3265, 0.25, -0.0023], ["Pd", "4c", 0.0761, 0.25, 0.7308], ["Pd", "4c", 0.3283, 0.25, 0.4953]], "relaxed_in": "r²SCAN", "before_relaxation": {"source": "a calculated one from the Alexandria database", "space_group": "Pnma", "cell": {"a": 9.556, "b": 4.405, "c": 5.541}, "sites": [["Cr", "4c", 0.0853, 0.25, 0.2468], ["Cr", "4c", 0.3331, 0.25, 0.0019], ["Pd", "4c", 0.0818, 0.25, 0.742], ["Pd", "4c", 0.3334, 0.25, 0.4949]]}}, "notes_on_the_results": {"notes": ["The formation energy is relative to antiferromagnetic bcc Cr and fcc Pd (ferromagnetic in r²SCAN, unlike the real metal; the moments lower that metal by about 10 meV per Pd atom).", "The crystal lies 48 meV per atom above another structure of this formula, one built by analogy with a form of CrPt, in space group P4/mmm. That structure has a formation energy of −0.149 eV per atom and 14.5 Å³ per atom, and is listed with 2 atoms in its primitive cell. On its own mesh of k-points, that structure's gap is zero in r²SCAN.", "In its magnetic order, a distortion strains the crystal by up to 0.7% and shifts atoms by up to 0.04 Å, which is averaged out in the structure that is given."]}, "run_times": {"relaxation_and_ground_state": ["The learned potential PET-OMat, first guess at the structure, which DFT may not use (16 atoms): 9 s on 4 vCPUs (Intel Xeon).", "r²SCAN single point, 20 runs (16 atoms, spin-polarised): from 25 s to 2.5 min (both of those: 144 k-points, light settings) on 4 vCPUs, summing to 21 min.", "r²SCAN single point, 46 runs (spin-polarised): from 8 s (16 atoms, 144 k-points, light settings) to 69 s (32 atoms, 192 k-points) on 16 vCPUs, summing to 18 min.", "r²SCAN single point, 7 runs (32 atoms, spin-polarised, light settings): from 3 s to 4 s (both of those: 72 k-points) on one H100 GPU, summing to 23 s.", "r²SCAN relaxation (16 atoms, 180 k-points, spin-polarised, 8 steps): 5 s on one H100 GPU.", "r²SCAN relaxation, 4 runs (spin-polarised): from 19 s (16 atoms, 168 k-points, 6 steps) to 89 s (32 atoms, 96 k-points, 7 steps) on 16 vCPUs, summing to 3.2 min.", "r²SCAN single point with band energies (32 atoms, 192 k-points, bands at 166 k-points, spin-polarised): 2.4 min on 16 vCPUs (AMD EPYC).", "Together these used 7.8 vCPU-hours and 29 s of an H100."]}}